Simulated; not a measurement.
{"formula": "Ca3AlN3", "space_group": "P2_1/c", "property": "quasiparticle band gap", "method": {"name": "G₀W₀ from r²SCAN, without phonons or spin–orbit coupling", "program": "dft", "known_error": "In our tests on 44 semiconductors without heavy atoms, none an oxide, G₀W₀ from r²SCAN missed the measured band gap by 0.15 eV on average, and was more often too wide."}, "notes": ["The DFT code gives the quasiparticle levels, and our own scripts extrapolate them in plane waves and k-points and interpolate them onto a denser mesh of k-points.", "Coordinates of k are in the reciprocal axes of the conventional cell."], "values": {"band_gap_eV": 3.94, "gap_type": "indirect", "valence_top_at": "near k = (0.4, 0, 0.4)", "conduction_bottom_at": "Γ", "least_direct_gap_eV": 4.06, "least_direct_gap_at": "Γ", "numerical_error_eV": 0.06, "quasiparticle_weight_at_valence_top": 0.75, "quasiparticle_weight_at_conduction_bottom": 0.81, "gap_between_the_same_states_in_r²SCAN_eV": 3.1, "gap_between_the_same_states_with_bare_exchange_eV": 10.3}, "structure": {"cell": {"a": 6.854, "b": 6.099, "c": 9.761, "beta": 93.83}, "sites": [["Ca", "4e", 0.076, 0.1419, 0.1495], ["Ca", "4e", 0.3529, 0.7175, 0.8047], ["Ca", "4e", 0.3729, 0.2069, 0.9238], ["Al", "4e", 0.1601, 0.5904, 0.0601], ["N", "4e", 0.1033, 0.0389, 0.3823], ["N", "4e", 0.2585, 0.6242, 0.5288], ["N", "4e", 0.3397, 0.0685, 0.6762]], "relaxed_in": "r²SCAN", "starting_structure": "a calculated one from the Materials Project"}, "ground_state": {"method": "r²SCAN", "program": "dft", "energy_above_hull_meV_per_atom": 0, "band_gap_eV": 3.1, "magnetic_order": "none"}, "notes_on_the_results": {"notes": ["On 16 k-points, with the screening and the empty bands cut off at 100 eV, G₀W₀'s gap is an unconverged 3.67 eV. Extrapolating the mesh, from 8 and 16 points, changes that by −0.01 eV. Extrapolating the basis, by runs with harder PAW files and cutoffs of up to 260 eV on a coarser mesh, and by a remainder that is fitted to higher cutoffs in small cells, changes it by +0.27 eV. An edge lies between the mesh's points, where the correction is interpolated. The numerical error is about ±0.06 eV, mostly from the basis."]}, "run_times": {"this_property": ["G₀W₀@r²SCAN quasiparticle energies with their ground state, 2 runs (28 atoms, 1,020 bands, 100 eV screening cutoff): 26 s (8 k-points) and 62 s (16 k-points) on 16 vCPUs (AMD EPYC).", "G₀W₀@r²SCAN quasiparticle energies with their ground state, 2 runs (28 atoms, 2 k-points): 23 s (1,020 bands, 100 eV screening cutoff) and 42 s (1,107 bands, 105 eV screening cutoff) on 4 vCPUs (AMD EPYC).", "G₀W₀@r²SCAN quasiparticle energies with their ground state (28 atoms, 2 k-points, 2,071 bands, 165 eV screening cutoff): 27 s on 16 vCPUs (AMD EPYC).", "G₀W₀@r²SCAN quasiparticle energies with their ground state (28 atoms, 2 k-points, 3,988 bands, 260 eV screening cutoff): 82 s on 60 vCPUs (AMD EPYC).", "r²SCAN single point with band energies (28 atoms, 24 k-points, bands at 2 k-points): 19 s on 4 vCPUs (Intel Xeon Platinum 8259CL).", "Together these used 2.0 vCPU-hours."]}}